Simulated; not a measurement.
{"formula": "Mg2ZrTiN4", "space_group": "P2/m", "property": "spin–orbit splittings at the band edges", "method": {"name": "r²SCAN with spin–orbit coupling", "program": "dft", "known_error": "In our tests on 11 semiconductors with no atom heavier than tellurium, r²SCAN's split-off energies were typically 5% under the measured ones (in Carrier and Wei, arXiv:cond-mat/0403409), while its gaps are usually too narrow, and its spin splittings have had only one test against measurement (Sakano et al., arXiv:1205.3005)."}, "notes": ["The bands, and so the gap, were made self-consistent with spin–orbit coupling, with no atom moved.", "The crystal has an inversion, which with time reversal keeps every level twofold, so no band's spins are split."], "structure": {"cell": {"a": 5.369, "b": 3.12, "c": 5.392, "beta": 109.52}, "sites": [["Mg", "1a", 0, 0, 0], ["Mg", "1f", 0, 0.5, 0.5], ["Zr", "1e", 0.5, 0.5, 0], ["Ti", "1g", 0.5, 0, 0.5], ["N", "2m", 0.2637, 0, 0.7444], ["N", "2n", 0.2678, 0.5, 0.2653]], "relaxed_in": "r²SCAN", "starting_structure": "a calculated one from the Alexandria database"}, "values": {"r²SCAN_gap_without_the_coupling_eV": 0.91, "r²SCAN_gap_with_the_coupling_eV": 0.91, "valence_top_at": "Γ", "conduction_bottom_at": "Γ", "valence_spin_splitting_meV": 0, "valence_spin_splitting_coefficient_α_eV_Å": 0, "conduction_spin_splitting_meV": 0, "conduction_spin_splitting_coefficient_α_eV_Å": 0}, "ground_state": {"method": "r²SCAN", "program": "dft", "energy_above_hull_meV_per_atom": 39, "magnetic_order": "none"}, "notes_on_the_results": {"notes": ["Without the coupling, the valence edge at Γ has three levels within 222 meV. With it, the second pair of levels there lies 47 meV lower than the first, and the third 228 meV lower. The closest fit to one threefold level has a split-off energy of 42 meV. That doesn't count as a value, since unrelated levels can fit so small an energy by chance.", "Without the coupling, the conduction edge isn't a threefold level that lies clear of the other bands, so it gets no split-off energy.", "The remaining notes are on the crystal's structure and ground state.", "At its size, the gap in r²SCAN is typically 20 to 40% too narrow, by our tests, and can be under half the real one."]}, "run_times": {"this_property": ["r²SCAN+SOC single point with band energies (8 atoms, 168 k-points, with a search for the band edges over many further k-points): 7 s on 16 vCPUs (AMD EPYC)."]}}